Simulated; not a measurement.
{"formula": "Y3Co4B4N3", "space_group": "I4/mmm", "property": "relaxed structure and formation energy", "method": {"name": "r²SCAN", "program": "dft", "known_error": "On compounds other than oxides and halides in our tests, it missed measured formation enthalpies by 0.06 eV per atom and volumes by 1.6% on average. Its competing phases and elements may have used any of our builds. Put on one zero, their energies agreed within 0.13 meV per atom in nine of ten, but about one magnetic run in fifty ended in another state."}, "notes": ["A learned potential took the relaxation's first steps, and DFT finished it. No distortion of lower symmetry was looked for, except any that an order of spins or orbitals brings, so the crystal may be unstable against one.", "The hull is built from a list of measured and predicted phases of these elements, in the same method. Most of those were relaxed by a learned potential and then loosely by DFT, which in a few left the potential's cell as it was.", "In our tests the cohesive energies of 22 transition metals missed by 0.4 eV per atom on average, and a compound carries its elements' errors in proportion.", "The states at the Fermi level are averaged over about 0.1 eV.", "A label such as Y1 counts that element's sites, in the structure's order.", "Our list of phases has no other structure of this formula, so none was compared."], "structure": {"cell": {"a": 3.466, "c": 25.137}, "sites": [["Y", "2a", 0, 0, 0], ["Y", "4e", 0, 0, 0.3001], ["Co", "8g", 0, 0.5, 0.1017], ["B", "4e", 0, 0, 0.1457], ["B", "4e", 0, 0, 0.4405], ["N", "2b", 0, 0, 0.5], ["N", "4e", 0, 0, 0.2061]], "relaxed_in": "r²SCAN", "before_relaxation": {"source": "a calculated one, made by putting other elements into a structure from the Materials Project or the Crystallography Open Database and relaxing it with the learned potential PET-OMat", "space_group": "I4/mmm", "cell": {"a": 3.505, "c": 24.903}, "sites": [["Y", "2a", 0, 0, 0], ["Y", "4e", 0, 0, 0.3005], ["Co", "8g", 0, 0.5, 0.1013], ["B", "4e", 0, 0, 0.1454], ["B", "4e", 0, 0, 0.4405], ["N", "2b", 0, 0, 0.5], ["N", "4e", 0, 0, 0.2061]]}}, "values": {"formation_energy_eV_per_atom": -0.992, "energy_above_hull_meV_per_atom": 34, "cohesive_energy_eV_per_atom": 6.02, "band_gap_eV": 0.0, "states_at_fermi_level_per_eV_per_atom": 0.22, "unenhanced_sommerfeld_coefficient_mJ_per_K2_per_mol_of_atoms": 0.52, "density_g_per_cm3": 6.47, "volume_Å3_per_atom": 10.78, "magnetic_order": "none", "dimensions_of_bonding": 3, "is_polar": false, "nearest_neighbours_Å": {"B–N": 1.5, "Co–B": 2.03, "Y–N": 2.36}, "neighbours": {"Y1": "4 N at 2.45 Å, 8 B at 2.87 Å, 8 Co at 3.09 Å and 4 Y at 3.47 Å", "Y2": "5 N (1 at 2.36 and 4 at 2.46 Å), 5 B (4 at 2.80 and 1 at 3.53 Å), 4 Co at 3.02 Å and 8 Y (4 at 3.47 and 4 at 3.51 Å) [1 more B at 3.88 Å]", "Co": "4 B (2 at 2.03 and 2 at 2.06 Å), 4 Co at 2.45 Å and 4 Y (2 at 3.02 and 2 at 3.09 Å) [CoB₄ tetrahedron, angles 106 to 117°]", "B1 and B2": "1 N at 1.50 to 1.52 Å and 4 Co at 2.03 to 2.06 Å", "N1": "2 B at 1.50 Å (180° apart) and 4 Y at 2.45 Å", "N2": "1 B at 1.52 Å and 5 Y (1 at 2.36 and 4 at 2.46 Å)"}, "lowest_mixture_of_other_formulas": [{"formula": "YCoBN", "space_group": "P4/nmm", "share_of_atoms": 0.857, "formation_energy_eV_per_atom": -1.149, "structure_is_from": "OQMD"}, {"formula": "CoB", "space_group": "Pnma", "share_of_atoms": 0.143, "formation_energy_eV_per_atom": -0.287, "structure_is_from": "the Materials Project"}], "energy_above_that_mixture_meV_per_atom": 34}, "notes_on_the_results": {"notes": ["Through its 4 N, Y1 shares edges with 4 Y, and corners with 4 Y (Y–N–Y 180°). Through its 5 N, Y2 shares edges with 8 Y, and corners with 4 Y (Y–N–Y 173°). That count leaves out Co and B.", "The formation energy is relative to hcp Y (ferromagnetic in r²SCAN, unlike the real metal; the moments lower that metal by about 40 meV per Y atom), ferromagnetic fcc Co (lower in r²SCAN than its usual form), α-rhombohedral B and N₂ molecules.", "No lower state came from starting with parallel or opposed spins.", "Its electrons could fill whole bands, but these overlap the next by at least 0.78 eV."]}, "run_times": {"relaxation_and_ground_state": ["The learned potential PET-OMat, first guess at the structure, which DFT may not use (14 atoms): 7 s on 4 vCPUs (Intel Xeon).", "r²SCAN single point, 7 runs (14 atoms): from 12 s (288 k-points, light settings) to 43 s (288 k-points, spin-polarised, light settings) on 4 vCPUs (AMD EPYC), summing to 2.6 min.", "r²SCAN single point, 3 runs (spin-polarised, light settings): from 14 s (14 atoms, 288 k-points) to 30 s (28 atoms, 144 k-points) on 16 vCPUs (AMD EPYC), summing to 60 s.", "r²SCAN relaxation (14 atoms, 256 k-points, 6 steps): 10 s on 16 vCPUs (AMD EPYC).", "r²SCAN single point with band energies (14 atoms, 288 k-points, bands at 157 k-points): 9 s on 16 vCPUs (AMD EPYC).", "Together these used 32 vCPU-minutes."]}}